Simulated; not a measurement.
{"formula": "NiGeS3", "space_group": "C2/m", "property": "refractive index and optical absorption", "method": {"name": "r²SCAN+rVV10 by independent particles, moved to HSE06's gap, without excitons, local fields, phonons or spin–orbit coupling", "program": "dft"}, "notes": ["The onsets share the error of HSE06's gap. In our tests on eight compounds of Cr, Fe, Co or Ni without moments, HSE06's gap was always wider than the measured one, by 0.5 to 2.3 eV, about as much as it lay above plain r²SCAN's.", "Coordinates of k are in the reciprocal axes of the conventional cell."], "caution": "Some of these results are doubtful; see the notes after them.", "values": {"refractive_index_at_long_wavelengths": 2.58, "electronic_permittivity": 6.68, "refractive_index_at_589_nm": 2.77, "refractive_index_at_589_nm_by_polarisation": {"at 6° from a": 2.59, "nearly perpendicular to the ab plane": 2.77, "along b": 2.95}, "birefringence_at_long_wavelengths": 0.32, "birefringence_at_589_nm": 0.358, "abbe_number": null, "onset_of_direct_absorption_at_1_per_μm_eV": 2.8, "onset_above_band_gap_eV": 0.31, "onset_of_direct_absorption_at_10_per_μm_eV": 3.43, "direct_absorption_at_589_nm_per_μm": 0, "efficiency_of_an_ideal_solar_cell_0.5_μm_thick_by_direct_absorption_percent": 6.5}, "structure": {"cell": {"a": 14.129, "b": 3.339, "c": 8.877, "beta": 105.19}, "sites": [["Ni", "4i", 0.1152, 0, 0.4666], ["Ge", "4i", 0.4143, 0, 0.2013], ["S", "4i", 0.1293, 0, 0.9648], ["S", "4i", 0.3234, 0, 0.3742], ["S", "4i", 0.4225, 0, 0.6997]], "relaxed_in": "r²SCAN+rVV10", "starting_structure": "a guess, made by putting other elements into another crystal's structure, and relaxing or resizing it with learned potentials"}, "ground_state": {"method": "r²SCAN+rVV10", "program": "dft", "energy_above_hull_meV_per_atom": 32, "magnetic_order": "none"}, "notes_on_the_results": {"notes": ["The shift to HSE06's gap, of 1.50 eV, is probably set by d or f levels. It would then be false for the other transitions, and this spectrum far from the real one.", "Every transition is moved up by 1.50 eV, which makes the least direct gap 2.71 eV, as in HSE06. The band gap in HSE06 is 2.49 eV, and without phonons nothing is absorbed between the two.", "The transition across r²SCAN+rVV10's least direct gap, at a point near k = (0.31, 0.22, 0.44), is weak: its Kane energy 2|p|²/m is 0.02 eV, as a mean over polarisations. The first transition at that point whose mean Kane energy is 1 eV or more lies 1.46 eV higher.", "Some polarisation reaches 1 per μm at 2.76 eV, and at 2.87 eV all of them do, a spread of 0.11 eV. The first polarisation lies at 35° from c and the last along b, 90° apart.", "Up to 10 eV, the mean ε₂, smoothed, has peaks of 12 at 4.3 eV and 7.5 at 8.2 eV.", "The mean index rises by 0.1862 from 656 to 486 nm, for an Abbe number of 9.5, which doesn't count, since the crystal absorbs at or near those wavelengths.", "Sunlight (AM1.5G) offers 6.3 mA/cm² above the band gap of 2.49 eV, of which a film 500 nm thick on a mirror, with no reflection at its front, absorbs 3.2 by direct transitions. With only the radiative loss of a perfect absorber with that gap, a film's efficiency would be 6.5%. That is as uncertain as the absorption near the edge.", "The shift exceeds the gap that it corrects, so the strength of the absorption near the edge is uncertain. Local fields would lower the index and the absorption most for light polarised perpendicular to its chains.", "The remaining notes are on the crystal's structure and ground state.", "At its size, the gap in r²SCAN+rVV10 is typically 20 to 40% too narrow, by our tests, and can be under half the real one."], "on_the_method": {"known_error": "In our test on pyrite, in which so large a shift was set by d levels, this method put the edge of absorption over 1 eV too high."}}, "run_times": {"this_property": ["HSE06 single point with band energies (10 atoms, 96 k-points, bands at 10 k-points): 36 s on 16 vCPUs (AMD EPYC).", "r²SCAN+rVV10 single point with independent-particle optics, 2 runs (10 atoms, 96 k-points): 29 s (1 k-point for the optics, 25 empty bands) and 6.6 min (50 empty bands) on 4 vCPUs (AMD EPYC).", "Together these used 38 vCPU-minutes."]}}